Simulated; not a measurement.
{"formula": "PrMo2SbO9", "space_group": "C2/c", "property": "Mössbauer parameters", "of": {"nucleus": "121Sb"}, "method": {"name": "r²SCAN", "program": "our DFT code", "known_error": "In our tests its isomer shifts missed 16 measured ones by 0.5 mm/s on average, and its quadrupole couplings missed 83 measured ones of various elements, three of them Sb's, by 10% in the median."}, "notes": ["The parameters are for atoms at rest. Velocities are for the γ ray of 37.13 keV. The coupling is eQVzz, for the ground level's tabulated quadrupole moment Q of −543 mb (Stone, IAEA, INDC(NDS)-0833, 2021).", "The isomer shift is against InSb, from the density at the nucleus by a straight line that is fitted to the measured shifts of 16 sites. In our tests that line put InSb itself at +0.47 mm/s, and not at zero. How well it ranks similar crystals hasn't been tested. Any hyperfine field from the 4f moments of Pr is left out.", "Spin–orbit coupling is left out, which can move the gradients at and beside Sb. In our tests it moved some heavy elements' by next to nothing, and Bi's in Bi₂Se₃ by over half.", "The remaining notes are on the crystal's structure and ground state.", "Pr is calculated as trivalent, with its 4f electrons held in the core, so their moment and levels are left out. Its PAW file is pslibrary's, regenerated with an added f projector that was set by agreement with VASP.", "Pr's filled 4f level can really lie above the anions' bands, and narrow the gap greatly.", "The gap in r²SCAN is usually too narrow, unless a real 4f level lies inside it.", "The ground state's values with spin–orbit coupling are our DFT code's without it, plus the changes that VASP finds in r²SCAN, since our DFT code can't add it with our PAW files that hold 4f electrons in the core."], "values": {"sites": {"Sb": {"isomer_shift_mm_per_s": -3.77, "quadrupole_coupling_mm_per_s": 17.6, "Vzz_1e21_V_per_m2": -40.1, "asymmetry": 0.04, "Vzz_axis": "at 38° to its shortest bond (to O)"}}}, "structure": {"cell": {"a": 13.16, "b": 14.528, "c": 10.972, "beta": 123.58}, "sites": [["Pr", "4e", 0, 0.1239, 0.25], ["Pr", "4e", 0, 0.6747, 0.25], ["Mo", "8f", 0.155, 0.1053, 0.0282], ["Mo", "8f", 0.248, 0.1869, 0.6978], ["Sb", "8f", 0.1342, 0.4863, 0.5375], ["O", "8f", 0.0181, 0.4436, 0.599], ["O", "8f", 0.0785, 0.0179, 0.9013], ["O", "8f", 0.0869, 0.2108, 0.9437], ["O", "8f", 0.1239, 0.2618, 0.2815], ["O", "8f", 0.1429, 0.086, 0.1786], ["O", "8f", 0.1426, 0.1605, 0.5142], ["O", "8f", 0.1811, 0.2647, 0.7558], ["O", "8f", 0.1905, 0.4084, 0.9276], ["O", "8f", 0.2043, 0.4193, 0.1957]], "relaxed_in": "r²SCAN", "starting_structure": "a calculated one from the Materials Project"}, "ground_state": {"method": "r²SCAN", "program": "our DFT code", "energy_above_hull_meV_per_atom": 0, "magnetic_order_without_4f_moments": "none"}, "notes_on_the_results": {"notes": ["By Löwdin's projections, Sb's valence shell holds 1.68 s and 1.83 p electrons, of which the p orbital along the axis of Vzz holds 0.84 electrons, and the two across it 0.49 each on average. These counts move charge from anions to cations, so they compare only between sites with like neighbours, and to about 0.03 electron. In our tests such counts followed large changes of a gradient, but not always those of about 10%. In a few test crystals an s electron was worth about −19 mm/s of shift, and a p electron +1."]}, "run_times": {"this_property": ["Our DFT code, r²SCAN single point with electric field gradients (52 atoms, 48 k-points): 31 s on 16 vCPUs (AMD EPYC).", "Our DFT code, r²SCAN single point (52 atoms, 48 k-points): 79 s on 16 vCPUs (Intel Xeon).", "Together these used 29 vCPU-minutes."]}}